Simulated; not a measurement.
{"formula": "Ba2AgPaS5", "space_group": "Cmc2_1", "property": "electric field gradients and quadrupole couplings", "method": {"name": "r²SCAN+rVV10", "program": "dft", "known_error": "In our tests on 74 crystals, 83 quadrupole couplings of various elements lay typically 10% from the measured ones, and within 25% four times in five, though small ones can be far off."}, "notes": ["The gradients are for atoms at rest. Vzz is the tensor's principal value of largest size. A coupling is the size of eQVzz/h, for the isotope's tabulated quadrupole moment Q (Stone, IAEA, INDC(NDS)-0833, 2021). A site's number counts its element's sites in the structure's order. The gradients are calculated with harder PAW data than usual, which can change the gradients at elements other than Pa by about a tenth.", "Spin–orbit coupling is left out, which can move the gradients at and beside Pa. In our tests it moved some heavy elements' by next to nothing, and Bi's in Bi₂Se₃ by over half.", "The remaining notes are on the crystal's structure and ground state.", "Few compounds of Pa have been made, so a missing competing phase is likelier than usual.", "r²SCAN+rVV10 puts Cu's and Ag's filled d levels too high, so such a compound's gap is typically 0.6 to 1.1 eV too narrow, and can close.", "With spin–orbit coupling a gap in r²SCAN+rVV10 is usually too narrow, so it needn't be nearer the real one than the gap without."], "caution": "Some of these results are doubtful; see the notes after them.", "structure": {"cell": {"a": 4.178, "b": 17.835, "c": 12.744}, "sites": [["Ag", "4a", 0, 0.0561, 0], ["Ba", "4a", 0, 0.3798, 0.1277], ["Ba", "4a", 0, 0.3942, 0.7565], ["Pa", "4a", 0, 0.2974, 0.4286], ["S", "4a", 0, 0.0029, 0.674], ["S", "4a", 0, 0.1522, 0.4381], ["S", "4a", 0, 0.1995, 0.0675], ["S", "4a", 0, 0.2128, 0.792], ["S", "4a", 0, 0.4379, 0.3901]], "relaxed_in": "r²SCAN+rVV10", "starting_structure": "a calculated one from the Alexandria database"}, "values": {"sites": {"Ag": {"Vzz_1e21_V_per_m2": 12.7, "asymmetry": 0.76}, "Ba1": {"Vzz_1e21_V_per_m2": 8.46, "asymmetry": 0.5, "isotope": "137Ba", "quadrupole_coupling_size_MHz": 48.3, "highest_NQR_line_MHz": 25.1}, "Ba2": {"Vzz_1e21_V_per_m2": 10.3, "asymmetry": 0.93, "isotope": "137Ba", "quadrupole_coupling_size_MHz": 58.9, "highest_NQR_line_MHz": 33.4}, "Pa": {"Vzz_1e21_V_per_m2": 30.8, "asymmetry": 0.61, "Vzz_axis": "at 89° to its shortest bond (to S)"}, "S1": {"Vzz_1e21_V_per_m2": 6.41, "asymmetry": 0.24, "isotope": "33S", "quadrupole_coupling_size_MHz": 10.8, "highest_NQR_line_MHz": 5.43}, "S2": {"Vzz_1e21_V_per_m2": 1.41, "asymmetry": 0.36, "isotope": "33S", "quadrupole_coupling_size_MHz": 2.36, "highest_NQR_line_MHz": 1.21}, "S3": {"Vzz_1e21_V_per_m2": 1.02, "asymmetry": 0.76, "isotope": "33S", "quadrupole_coupling_size_MHz": 1.71, "highest_NQR_line_MHz": 0.932}, "S4": {"Vzz_1e21_V_per_m2": -2.46, "asymmetry": 0.36, "isotope": "33S", "quadrupole_coupling_size_MHz": 4.13, "highest_NQR_line_MHz": 2.11}, "S5": {"Vzz_1e21_V_per_m2": -5.34, "asymmetry": 0.15, "isotope": "33S", "quadrupole_coupling_size_MHz": 8.97, "highest_NQR_line_MHz": 4.5}}}, "ground_state": {"method": "r²SCAN+rVV10", "program": "dft", "energy_above_hull_meV_per_atom": 8, "magnetic_order": "none"}, "notes_on_the_results": {"notes": ["Where the asymmetry is near 1, Vzz's sign and axis say little."]}, "run_times": {"this_property": ["r²SCAN+rVV10 single point with electric field gradients (18 atoms, 120 k-points, 800 eV cutoff): 82 s on 16 vCPUs (Intel Xeon)."]}}